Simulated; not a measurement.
{"title": "HF turning OH into H₂O, with H₂O as the proton's relay, on hydroxylated bixbyite Y₂O₃(111), with 3.1 bridging OH per nm²", "sort": "an anion's removal by an acid", "process": "chemical etching, by neutral molecules or atoms in a vacuum, with no ions, light or solvent", "equation": "*Y + *OH + HF(g) + H₂O(g) → *Y–F + H₂O(g) + H₂O(g)", "notation": "A star marks an atom that is bound to the rest of the solid, a dot a dangling bond, and (g) one molecule or atom in the gas.", "surface": "hydroxylated bixbyite Y₂O₃(111), with 3.1 bridging OH per nm².", "molecules": ["HF, hydrogen fluoride", "H₂O, water"], "series": [{"series": "A molecule parts over two of the surface's atoms (the proton's relay: H₂O; the surface: hydroxylated bixbyite Y₂O₃(111), with 3.1 bridging OH per nm²; the atoms to which its halves are drawn: Y and OH)", "what_changes": "the etchant", "here": "HF"}, {"series": "A molecule parts over two of the surface's atoms (the etchant: HF; the surface: hydroxylated bixbyite Y₂O₃(111), with 3.1 bridging OH per nm²; the atoms to which its halves are drawn: Y and OH)", "what_changes": "the proton's relay", "here": "H₂O"}, {"series": "A molecule parts over two of the surface's atoms (the etchant: HF; the proton's relay: H₂O; the atoms to which its halves are drawn: a cation and OH)", "what_changes": "the surface and its site", "here": "hydroxylated bixbyite Y₂O₃(111), with 3.1 bridging OH per nm²; Y and OH"}], "method": {"slab": "The slab was cut from the bulk crystal, with 3 trilayers, of which the lowest is held. Water was split on it, at places that were sought with the learned potential PET-MAD and ranked in r²SCAN+rVV10. Its back has the same ending, which is held too. For this record DFT relaxed all but the 49 held atoms of the slab's 138 (Y₄₈H₁₂O₇₈), in a periodic cell of 14.97 by 14.97 Å at 120° (1.94 nm²) that is 27.5 Å high.", "dft": "Plane-wave PAW DFT, with a cutoff of 570 eV (around which the plane waves fade out), the Γ point alone, Gaussian smearing of 0.01 eV and a dipole correction. Each gas is one molecule in a box, at the same cutoff. Structures were converged on r²SCAN+rVV10's own forces, to 0.03 eV/Å unless a doubt says otherwise, by our optimiser, in which a learned potential only chooses the next point. Each energy is then a single point with a search for lower electronic states, magnetic ones included. The values in HSE06-D3(BJ), rev-vdW-DF2, RPBE and ωB97M-V are such single points on r²SCAN+rVV10's structures, and not those methods' own minima or saddles. RPBE has no dispersion term, so can put a state that dispersion binds, as it does a large adsorbed molecule, far too high.", "search": "Paths were searched with the potential PET-MAD (PET-MAD-S 1.6, learned from r²SCAN without spin), with D3(BJ) added. From 8 choices of reacting atoms it relaxed 179 poses with the bonds half made, tried to climb from 31 of them to saddles, and drove the bonds from 16 other starts, and found 8 paths, repeats included. 4 of the lowest paths were then tried in DFT. The record gives one that runs downhill from the gas if there is one, and otherwise the lowest, preferring those without side reactions. Each saddle has a negative curvature in DFT, and was followed down on both sides. A lower path, or another reaction altogether, may exist. Any barrier between the gas and the path's start wasn't searched for in DFT. Beside those counts, a second search from 40 new starts, with another learned potential, offered DFT no further path. The lowest product was also sought by a second search, from new starts.", "zero_point_terms": "They are harmonic, from the vibrations of 10 atoms at and around the reacting bonds, with all the others held.", "warnings": "The optimiser's points go through the program's interface for dynamics, which can warn of a trajectory's energy whenever the search jumps to an unrelated structure. A real change of electronic state at a given structure shows against its single point, and is then listed as a doubt."}, "known_errors": ["This sort of step hasn't been checked against measurements. Where 17 saddles from the same search were set against experiments, mostly for small molecules on silicon and metals, r²SCAN+rVV10's energy from the gas was off by 0.38 eV on average (70% of their mean size), and too low in 16.", "In a random 44 steps with a whole barrier, a harder search from another seed moved that by a mean 0.04 eV (3%), and lowered no highest saddle by over 0.05 eV, but in two it found only a barrier 0.3 or 0.5 eV (5 or 48%) higher. Of eight with a partial or stray path, it lowered one by 1.05 eV (75% of those barriers' mean). Of 11 with no barrier, it gave a saddle in one. ", "Energies are electronic ones, extrapolated to no smearing, with no zero-point, thermal or entropy terms and no spin–orbit coupling. They hold for this slab and coverage, and the slab's size wasn't varied for this case."], "doubts": ["Some of these results are doubtful; see the notes after them."], "reacting_bonds": {"mechanism_searched": "The molecule's F goes to Y. Its H goes to OH, which leaves as H₂O. The proton goes by way of H₂O, which takes it and gives up one of its own.", "site_and_mechanism": "over two bonded atoms", "bonds_to_form": ["Y115–F139", "O141–H140", "O131–H142"], "bonds_to_break": ["F139–H140", "O141–H142"], "bonds_free_to_break_or_stay": ["O131–Y103", "O131–Y110", "O131–Y115"]}, "outcome": "One saddle was found on the path. The step's largest rise is from the path's end to the products apart. Once what leaves is taken away, F139 moves by 1.6 Å and bonds to Y110 and Y103. No path with both motions was calculated, and one may rise higher.", "values": [{"quantity": "barrier", "definition": "The energy of the saddle less that of the adsorbed complex. The path itself starts 0.16 eV above the latter, and no barrier between those two was calculated.", "eV": {"r²SCAN+rVV10": 0.36, "HSE06-D3(BJ)": 0.51, "rev-vdW-DF2": 0.44, "RPBE": 0.58, "ωB97M-V": 0.39}, "agreement": "The slab's 4 methods with dispersion span 0.15 eV, or 42% of r²SCAN+rVV10's value.", "zero_point_term_to_add_eV": {"r²SCAN+rVV10": -0.05}}, {"quantity": "saddle's energy from the gas", "definition": "The energy of the saddle less that of the reactants apart. It's negative where the saddle lies below the gas's level.", "eV": {"r²SCAN+rVV10": -1.2, "HSE06-D3(BJ)": -1.02, "rev-vdW-DF2": -0.97, "RPBE": -0.22, "ωB97M-V": -0.95}, "agreement": "The slab's 4 methods with dispersion agree on the sign, and span 0.25 eV, or 21% of r²SCAN+rVV10's value. RPBE, without dispersion, has the same sign as r²SCAN+rVV10.", "zero_point_term_to_add_eV": {"r²SCAN+rVV10": 0.11}}, {"quantity": "reverse barrier", "definition": "The energy of the saddle less that of the path's end.", "eV": {"r²SCAN+rVV10": 1.3, "HSE06-D3(BJ)": 1.44, "rev-vdW-DF2": 1.31, "RPBE": 1.4, "ωB97M-V": 1.4}, "agreement": "The slab's 4 methods with dispersion span 0.14 eV, or 11% of r²SCAN+rVV10's value.", "zero_point_term_to_add_eV": {"r²SCAN+rVV10": -0.11}}, {"quantity": "largest rise", "definition": "Each method's own largest rise from one state to a later one, between the reactants and the products, among the states that it calculated. In r²SCAN+rVV10 it's from the path's end to the products apart.", "eV": {"r²SCAN+rVV10": 1.86, "HSE06-D3(BJ)": 1.86, "rev-vdW-DF2": 1.67, "RPBE": 0.93, "ωB97M-V": 1.75}, "agreement": "The slab's 4 methods with dispersion span 0.19 eV, or 10% of r²SCAN+rVV10's value.", "zero_point_term_to_add_eV": {"r²SCAN+rVV10": -0.21}}, {"quantity": "adsorption energy", "definition": "The energy of the adsorbed complex less that of the reactants apart. It's negative where the gas binds, before it reacts. Only places near the reacting sites were searched.", "eV": {"HSE06-D3(BJ)": -1.53, "rev-vdW-DF2": -1.42, "RPBE": -0.8, "ωB97M-V": -1.34}, "zero_point_term_to_add_eV": {"r²SCAN+rVV10": 0.17}}, {"quantity": "reaction energy", "definition": "The energy of the products apart less that of the reactants apart. It's negative where the step releases energy. The surface after was relaxed from this path's end, and may not be in its lowest form.", "eV": {"r²SCAN+rVV10": -0.64, "HSE06-D3(BJ)": -0.6, "rev-vdW-DF2": -0.61, "RPBE": -0.69, "ωB97M-V": -0.6}, "agreement": "The slab's 4 methods with dispersion agree on the sign, and span 0.04 eV, or 6% of r²SCAN+rVV10's value. RPBE, without dispersion, has the same sign as r²SCAN+rVV10.", "zero_point_term_to_add_eV": {"r²SCAN+rVV10": 0.02}}, {"quantity": "reaction energy before anything leaves", "definition": "The energy of the path's end less that of the reactants apart.", "eV": {"r²SCAN+rVV10": -2.5, "HSE06-D3(BJ)": -2.46, "rev-vdW-DF2": -2.28, "RPBE": -1.62, "ωB97M-V": -2.36}, "agreement": "The slab's 4 methods with dispersion agree on the sign, and span 0.22 eV, or 9% of r²SCAN+rVV10's value. RPBE, without dispersion, has the same sign as r²SCAN+rVV10.", "zero_point_term_to_add_eV": {"r²SCAN+rVV10": 0.23}}, {"quantity": "desorption energy of what leaves", "definition": "The energy of the products apart less that of the path's end. It includes the surface's relaxation afterwards, and no barrier to it was searched for.", "eV": {"r²SCAN+rVV10": 1.86, "HSE06-D3(BJ)": 1.86, "rev-vdW-DF2": 1.67, "RPBE": 0.93, "ωB97M-V": 1.75}, "agreement": "The slab's 4 methods with dispersion agree on the sign, and span 0.19 eV, or 10% of r²SCAN+rVV10's value. RPBE, without dispersion, has the same sign as r²SCAN+rVV10.", "zero_point_term_to_add_eV": {"r²SCAN+rVV10": -0.21}}], "rate_constants": {"about": "log₁₀ of rates in s⁻¹ over one saddle at one site, by harmonic transition-state theory. Each takes its method's energies, and r²SCAN+rVV10's quantum vibrations of the atoms that the zero-point terms cover, with those under 50 cm⁻¹ raised to that. The spread is that of the methods with dispersion. It isn't the whole error, since tunnelling, other paths, anharmonic motion and the other atoms' entropy are left out. None is given where a barrier is too low for the theory, or from a molecule that the method binds by under 3kT. They haven't been checked against measurements, and aren't rates of growth or etching.", "tables": [{"of": "From the adsorbed complex over the saddle. The molecule can desorb instead, so this doesn't rank gases by how readily they react. The products lie above this saddle, so the whole step can be far slower.", "rates": [{"celsius": 25, "log10_per_second": {"r²SCAN+rVV10": 7.0, "HSE06-D3(BJ)": 4.5, "rev-vdW-DF2": 5.6, "RPBE": 3.3, "ωB97M-V": 6.6}, "spread_in_decades": 2.5}, {"celsius": 250, "log10_per_second": {"r²SCAN+rVV10": 9.4, "HSE06-D3(BJ)": 8.0, "rev-vdW-DF2": 8.6, "RPBE": 7.3, "ωB97M-V": 9.2}, "spread_in_decades": 1.4}, {"celsius": 600, "log10_per_second": {"r²SCAN+rVV10": 10.7, "HSE06-D3(BJ)": 9.9, "rev-vdW-DF2": 10.2, "RPBE": 9.4, "ωB97M-V": 10.6}, "spread_in_decades": 0.8}]}, {"of": "Backwards from the path's end over the saddle. The molecule can desorb instead, so this doesn't rank gases by how readily they react.", "rates": [{"celsius": 25, "log10_per_second": {"r²SCAN+rVV10": -7.6, "HSE06-D3(BJ)": -10.0, "rev-vdW-DF2": -7.7, "RPBE": -9.3, "ωB97M-V": -9.3}, "spread_in_decades": 2.4}, {"celsius": 250, "log10_per_second": {"r²SCAN+rVV10": 1.1, "HSE06-D3(BJ)": -0.2, "rev-vdW-DF2": 1.1, "RPBE": 0.1, "ωB97M-V": 0.2}, "spread_in_decades": 1.3}, {"celsius": 600, "log10_per_second": {"r²SCAN+rVV10": 5.7, "HSE06-D3(BJ)": 4.9, "rev-vdW-DF2": 5.7, "RPBE": 5.2, "ωB97M-V": 5.2}, "spread_in_decades": 0.8}]}]}, "notes": ["A separate search over sites and conformers found no product of this equation alone that lies more than 0.05 eV below this path's.", "In the potential, 3 of the 8 paths that were found reached the product with no saddle."], "states": {"about": "All of these are r²SCAN+rVV10's, unless a key names another method. An atom's number is its place in the cell, and a bonded neighbour is any atom within about 1.3 times the sum of the covalent radii, which at a saddle can be a mere contact. Energies count from the surface before the step, with any arriving gas far away. An imaginary wavenumber is from DFT's curvature along a direction that the optimiser's model gave, so its size is a lower limit. Stiff vibrations are the harmonic ones above 1300 cm⁻¹, of the atoms around the reacting bonds alone. A slab's gap and edges are those of the whole thin slab at its k-points, surface states and underside included, so they aren't the material's own. Where a molecule has no bound empty level, its LUMO is a state of its box. The dipole is the whole cell's, and is positive where its positive end is on top.", "in_order": [{"state": "the surface before the step", "is": "a minimum", "lengths_Å": {"O131–Y103": 2.8, "O131–Y110": 2.5, "O131–Y115": 2.41}, "stiff_vibrations_per_cm": [3836], "bonded_neighbours_Å": {"Y103": "O99 2.23, O78 2.25, O121 2.25, O93 2.26, O100 2.28, O131 2.80", "Y110": "O123 2.22, O86 2.27, O118 2.31, O97 2.31, O99 2.33, O131 2.50", "Y115": "O97 2.15, O126 2.23, O93 2.23, O91 2.34, O131 2.41, O127 2.47", "O131": "H137 0.96, Y115 2.41, Y110 2.50, Y103 2.80"}, "bader_charges_e": {"Y103": 2.21, "Y110": 2.24, "Y115": 2.24, "O131": -1.35}, "gap_eV": {"r²SCAN+rVV10": 3.87, "HSE06-D3(BJ)": 4.67}, "band_edges_from_the_vacuum_eV": {"r²SCAN+rVV10": {"highest_filled": -5.13, "lowest_empty": -1.26}, "HSE06-D3(BJ)": {"highest_filled": -5.8, "lowest_empty": -1.14}}, "dipole_e_Å": 0.03}, {"state": "the first arriving gas", "is": "a molecule of HF", "lengths_Å": {"F139–H140": 0.92}, "stiff_vibrations_per_cm": [4095], "bonded_neighbours_Å": {"F139": "H140 0.92", "H140": "F139 0.92"}, "bader_charges_e": {"F139": -0.72, "H140": 0.72}, "homo_lumo_gap_eV": {"r²SCAN+rVV10": 9.73, "HSE06-D3(BJ)": 10.74}}, {"state": "the second arriving gas", "is": "a molecule of H₂O", "lengths_Å": {"O141–H142": 0.96}, "stiff_vibrations_per_cm": [1643, 3811, 3912], "bonded_neighbours_Å": {"O141": "H142 0.96, H143 0.96", "H142": "O141 0.96"}, "bader_charges_e": {"O141": -1.14, "H142": 0.57}, "homo_lumo_gap_eV": {"r²SCAN+rVV10": 7.22, "HSE06-D3(BJ)": 7.97}}, {"state": "the adsorbed complex", "is": "a minimum off the path, the lowest that was found with the gas whole, which may lie at another site", "lengths_Å": {"O141–H140": 1.49, "F139–H140": 0.99, "O141–H142": 1.0, "H143–Y103": 2.47, "H143–O121": 1.55}, "stiff_vibrations_per_cm": [1325, 1649, 2411, 2767, 3137, 3812], "bonded_neighbours_Å": {"Y103": "O99 2.20, O100 2.21, O78 2.21, O93 2.26, O121 2.31", "O121": "Y105 2.21, Y109 2.25, Y103 2.31", "F139": "H140 0.99", "H140": "F139 0.99", "O141": "H142 1.00, H143 1.03", "H142": "O141 1.00", "H143": "O141 1.03"}, "bader_charges_e": {"Y103": 2.19, "O121": -1.45, "F139": -0.79, "H140": 0.72, "O141": -1.29, "H142": 0.61, "H143": 0.62, "sum over the atoms from the gas": -0.13}, "gap_eV": {"r²SCAN+rVV10": 3.93, "HSE06-D3(BJ)": 4.72}, "dipole_e_Å": -0.61}, {"state": "the path's start", "is": "a minimum", "energy_eV": -1.4, "lengths_Å": {"Y115–F139": 2.61, "O141–H140": 1.55, "O131–H142": 1.5, "F139–H140": 0.98, "O141–H142": 1.04, "O131–Y103": 3.54, "O131–Y110": 2.41, "O131–Y115": 2.57}, "other_bonds_since_the_reactants": "Y112–O141 formed"}, {"state": "the saddle", "is": "a saddle", "energy_eV": -1.2, "lengths_Å": {"Y115–F139": 2.57, "O141–H140": 1.47, "O131–H142": 1.37, "F139–H140": 1.0, "O141–H142": 1.1, "O131–Y103": 2.65, "O131–Y110": 2.97, "O131–Y115": 2.61}, "angles_deg": {"H140–F139–Y115": 90, "O131–Y115–F139": 69, "F139–H140–O141": 156, "H142–O141–H140": 89, "O141–H142–O131": 165, "Y103–O131–H142": 159, "Y110–O131–H142": 70, "Y115–O131–H142": 84}, "imaginary_wavenumber_per_cm": 104, "stiff_vibrations_per_cm": [1356, 1473, 1773, 2669, 3789, 3835], "bonded_neighbours_Å": {"Y103": "O99 2.24, O121 2.25, O78 2.25, O93 2.27, O100 2.28, O131 2.65", "Y110": "O123 2.19, O86 2.20, O118 2.27, O97 2.29, O99 2.33", "Y115": "O97 2.19, O126 2.23, O93 2.25, O91 2.30, O127 2.45, O131 2.61, F139 2.57", "O131": "H137 0.96, Y115 2.61, Y103 2.65", "F139": "H140 1.00, Y115 2.57", "H140": "F139 1.00", "O141": "H143 0.96, H142 1.10", "H142": "O141 1.10"}, "bader_charges_e": {"Y103": 2.21, "Y110": 2.22, "Y115": 2.25, "O131": -1.3, "F139": -0.8, "H140": 0.72, "O141": -1.26, "H142": 0.62}, "gap_eV": {"r²SCAN+rVV10": 3.87, "HSE06-D3(BJ)": 4.67}, "dipole_e_Å": 0.07}, {"state": "the path's end", "is": "a minimum", "energy_eV": -2.5, "lengths_Å": {"Y115–F139": 2.21, "O141–H140": 1.03, "O131–H142": 0.98, "F139–H140": 1.4, "O141–H142": 1.81, "O131–Y103": 2.44, "O131–Y110": 4.16, "O131–Y115": 4.52}, "stiff_vibrations_per_cm": [1613, 1652, 2538, 3466, 3814, 3847], "bonded_neighbours_Å": {"Y103": "O100 2.22, O121 2.25, O99 2.26, O78 2.27, O93 2.28, O131 2.44", "Y110": "O123 2.18, O86 2.24, O118 2.28, O97 2.30, O99 2.34, O141 2.46", "Y115": "O97 2.19, O126 2.23, O93 2.26, O91 2.29, O127 2.47, F139 2.21", "O131": "H137 0.96, H142 0.98, Y103 2.44", "F139": "Y115 2.21", "H140": "O141 1.03", "O141": "H143 0.96, H140 1.03, Y110 2.46", "H142": "O131 0.98"}, "bader_charges_e": {"Y103": 2.21, "Y110": 2.23, "Y115": 2.24, "O131": -1.24, "F139": -0.82, "H140": 0.67, "O141": -1.28, "H142": 0.64}, "gap_eV": {"r²SCAN+rVV10": 3.92, "HSE06-D3(BJ)": 4.71}, "dipole_e_Å": -0.02, "other_bonds_since_the_reactants": "Y110–O141 formed"}, {"state": "the surface after the step", "is": "a minimum", "lengths_Å": {"Y115–F139": 2.35}, "bonded_neighbours_Å": {"Y103": "O99 2.23, O78 2.24, O121 2.25, O93 2.26, O100 2.26, F139 2.82", "Y110": "O123 2.22, O86 2.26, O118 2.31, O97 2.32, O99 2.33, F139 2.42", "Y115": "O97 2.15, O126 2.23, O93 2.23, O91 2.34, O127 2.47, F139 2.35", "F139": "Y115 2.35, Y110 2.42, Y103 2.82"}, "bader_charges_e": {"Y103": 2.21, "Y110": 2.25, "Y115": 2.25, "F139": -0.86}, "gap_eV": {"r²SCAN+rVV10": 3.91, "HSE06-D3(BJ)": 4.7}, "band_edges_from_the_vacuum_eV": {"r²SCAN+rVV10": {"highest_filled": -5.29, "lowest_empty": -1.38}, "HSE06-D3(BJ)": {"highest_filled": -5.97, "lowest_empty": -1.26}}, "dipole_e_Å": -0.14, "other_bonds_since_the_reactants": "Y103–F139 and Y110–F139 formed"}, {"state": "the first leaving gas", "is": "a molecule of H₂O", "lengths_Å": {"O131–H142": 0.96}, "stiff_vibrations_per_cm": [1642, 3809, 3911], "bonded_neighbours_Å": {"O131": "H137 0.96, H142 0.96", "H142": "O131 0.96"}, "bader_charges_e": {"O131": -1.14, "H142": 0.57}, "homo_lumo_gap_eV": {"r²SCAN+rVV10": 7.22, "HSE06-D3(BJ)": 7.97}}, {"state": "the second leaving gas", "is": "a molecule of H₂O", "lengths_Å": {"O141–H140": 0.96}, "stiff_vibrations_per_cm": [1642, 3811, 3914], "bonded_neighbours_Å": {"H140": "O141 0.96", "O141": "H140 0.96, H143 0.96"}, "bader_charges_e": {"H140": 0.57, "O141": -1.14}, "homo_lumo_gap_eV": {"r²SCAN+rVV10": 7.22, "HSE06-D3(BJ)": 7.97}}]}, "structures": {"about": "Positions in Å of the reacting groups and the atoms that hold them, with the vacuum along +z. The minima and saddles are r²SCAN+rVV10's. The slab is periodic in its plane, so two bonded atoms may be printed a cell apart.", "the path's start": "O78 1.97 9.50 11.88; O86 -0.31 13.01 12.18; O91 5.71 13.81 13.33; O93 3.71 11.14 13.59; O97 2.04 13.77 13.62; O99 0.24 10.65 13.92; O100 1.65 7.42 13.82; Y103 2.17 9.56 14.07; Y110 0.03 12.94 14.41; Y112 1.85 16.02 14.59; Y115 3.87 13.16 14.61; O118 -0.20 15.16 14.89; O121 4.00 8.55 14.88; O123 -1.97 12.13 14.88; O126 3.89 15.36 14.91; O127 5.77 11.87 15.52; O131 1.81 12.52 15.99; H137 1.81 11.93 16.75; F139 4.26 13.71 17.13; H140 3.50 14.32 17.20; O141 2.05 14.82 16.99; H142 1.80 13.87 16.64; H143 1.41 15.05 17.67", "the saddle": "O78 1.97 9.53 11.91; O86 -0.32 13.03 12.18; O91 5.72 13.82 13.33; O93 3.79 11.15 13.53; O97 2.02 13.69 13.67; O99 0.19 10.69 13.87; O100 1.64 7.48 13.85; Y103 2.18 9.68 14.15; Y110 -0.03 12.95 14.36; Y112 1.85 15.97 14.59; Y115 3.93 13.12 14.59; O118 -0.23 15.16 14.86; O121 4.00 8.59 14.89; O123 -1.99 12.14 14.90; O126 3.88 15.33 14.94; O127 5.81 11.85 15.51; O131 2.18 11.67 15.89; H137 2.56 11.24 16.67; F139 4.15 13.47 17.13; H140 3.22 13.82 17.17; O141 1.80 13.92 16.78; H142 1.84 12.87 16.46; H143 1.11 14.06 17.43", "the path's end": "O78 1.95 9.50 11.88; O86 -0.32 13.04 12.16; O91 5.75 13.85 13.32; O93 3.71 11.12 13.59; O97 2.00 13.72 13.70; O99 0.23 10.72 13.91; O100 1.66 7.40 13.81; Y103 2.16 9.54 14.13; Y110 -0.06 12.99 14.39; Y112 1.87 16.02 14.56; Y115 3.94 13.16 14.55; O118 -0.18 15.20 14.93; O121 4.03 8.54 14.87; O123 -2.02 12.14 14.88; O126 3.89 15.34 15.00; O127 5.83 11.89 15.51; O131 1.61 9.81 16.49; H137 2.43 9.81 16.99; F139 3.24 12.52 16.54; H140 1.85 12.58 16.68; O141 0.83 12.45 16.62; H142 1.19 10.68 16.67; H143 0.41 12.95 17.33"}, "notes_on_the_results": {"doubts": ["Another proposed path, which might be lower, came to nothing in DFT. It reacted in another way first."]}, "run_times": ["search for the step's paths with the learned potential PET-MAD and D3(BJ) (143 atoms): 6,756 s on 16 vCPUs (Intel Xeon).", "starts for a second search with the learned potential PET-MAD and D3(BJ) (143 atoms): 314 s on 8 vCPUs (Intel Xeon).", "searches for saddles and their ends with a learned potential, and not DFT (143 atoms): 222 s on one shared H100.", "r²SCAN+rVV10 relaxation, with the learned potential PET-MAD choosing the steps, 12 runs (137 to 143 atoms): 57 to 180 s each on 16 vCPUs (AMD EPYC, Intel Xeon).", "r²SCAN+rVV10 single point, with a search for lower electronic states, 15 runs (137 to 143 atoms): 123 to 436 s each on 16 vCPUs (AMD EPYC, Intel Xeon).", "r²SCAN+rVV10 relaxation of a molecule in the DFT code, with the learned potential PET-MAD choosing the steps, 4 runs (2 to 3 atoms): 11 to 16 s each on 8 vCPUs (AMD EPYC).", "r²SCAN+rVV10 single point of a molecule in the DFT code, with a search for lower electronic states, 4 runs (2 to 3 atoms): 12 to 17 s each on 8 vCPUs (AMD EPYC).", "r²SCAN+rVV10 search for saddles and their ends in the DFT code, with the learned potential PET-MAD choosing the steps (143 atoms): 3,495 s on 16 vCPUs (Intel Xeon).", "search for the lowest product with the learned potential PET-MAD and D3(BJ), 2 runs (140 to 143 atoms): 208 to 268 s each on 16 vCPUs (Intel Xeon).", "first guesses at the step's saddles with the learned potential PET-MAD and D3(BJ) (140 atoms): 297 s on 16 vCPUs (Intel Xeon).", "relaxations with a learned potential, and not DFT (137 atoms): 26 s on one shared H100.", "checks of the proposed structures with the learned potential PET-MAD and D3(BJ) (140 atoms): 40 s on 8 vCPUs (Intel Xeon).", "relaxations with the learned potential PET-MAD and D3(BJ) (137 atoms): 40 s on 8 vCPUs (Intel Xeon).", "rev-vdW-DF2 single point of a molecule in the DFT code, with a search for lower electronic states, 4 runs (2 to 3 atoms): 9 to 27 s each on 8 vCPUs (AMD EPYC, Intel Xeon).", "RPBE single point of a molecule in the DFT code, with a search for lower electronic states, 4 runs (2 to 3 atoms): 6 to 15 s each on 8 vCPUs (AMD EPYC, Intel Xeon).", "HSE06-D3(BJ) single point of a molecule in the DFT code, with a search for lower electronic states, 4 runs (2 to 3 atoms): 12 to 26 s each on 8 vCPUs (AMD EPYC, Intel Xeon).", "ωB97M-V single point of a molecule in the DFT code, with a search for lower electronic states, 4 runs (2 to 3 atoms): 30 to 55 s each on 8 vCPUs (AMD EPYC).", "rev-vdW-DF2 single point, with a search for lower electronic states (138 atoms): 77 s on 16 vCPUs (AMD EPYC).", "RPBE single point, with a search for lower electronic states (138 atoms): 126 s on 16 vCPUs (Intel Xeon).", "HSE06-D3(BJ) single point, with a search for lower electronic states (138 atoms): 35 s on one H100.", "ωB97M-V single point, with a search for lower electronic states (138 atoms): 70 s on one H100.", "rev-vdW-DF2 single points on 4 structures in the DFT code, with a search for lower electronic states (143 atoms): 662 s on 16 vCPUs (Intel Xeon).", "RPBE single points on 4 structures in the DFT code, with a search for lower electronic states (143 atoms): 321 s on 16 vCPUs (Intel Xeon).", "HSE06-D3(BJ) single points on 4 structures in the DFT code, with a search for lower electronic states (143 atoms): 92 s on one H100.", "ωB97M-V single points on 4 structures in the DFT code, with a search for lower electronic states (143 atoms): 294 s on one H100.", "r²SCAN+rVV10 force constants by finite differences in the DFT code, 5 runs (137 to 143 atoms): 436 to 1,072 s each on 16 vCPUs (AMD EPYC, Intel Xeon).", "r²SCAN+rVV10 force constants by finite differences in the DFT code, 4 runs (2 to 3 atoms): 25 to 60 s each on 8 vCPUs (AMD EPYC)."]}